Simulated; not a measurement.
{"formula": "Ag5AuSe4", "space_group": "C2/m", "property": "band gap", "method": {"name": "HSE06, without phonons or spin–orbit coupling, but for the values that name the coupling", "program": "dft", "known_error": "In our tests HSE06 closed several narrow gaps, of up to 0.3 eV, and an optical one of 0.75 eV. A zero can also be false where the real crystal has a lower symmetry."}, "notes": ["The calculation keeps the crystal's symmetry, so it could miss a gap that needs orbitals or charges to order, or atoms to pair.", "The remaining notes are on the crystal's structure and ground state.", "r²SCAN puts Cu's and Ag's filled d levels too high, so such a compound's gap is typically 0.6 to 1.1 eV too narrow, and can close."], "structure": {"cell": {"a": 17.826, "b": 3.956, "c": 6.37, "beta": 107.3}, "sites": [["Ag", "2a", 0, 0, 0], ["Ag", "4i", 0.2908, 0, 0.9163], ["Ag", "4i", 0.3095, 0, 0.3834], ["Au", "2c", 0, 0, 0.5], ["Se", "4i", 0.1523, 0, 0.275], ["Se", "4i", 0.4375, 0, 0.2563]], "relaxed_in": "r²SCAN", "starting_structure": "a calculated one from the Alexandria database"}, "values": {"band_gap_eV": 0.0, "band_gap_with_spin_orbit_eV": 0.0}, "ground_state": {"method": "r²SCAN", "program": "dft", "energy_above_hull_meV_per_atom": 69, "band_gap_eV": 0.0, "band_gap_with_spin_orbit_eV": 0.0, "magnetic_order": "none"}, "notes_on_the_results": {"notes": ["The valence and conduction bands overlap, by at least 0.05 eV.", "When HSE06 is made self-consistent with spin–orbit coupling, any gap is still under 0.05 eV."]}, "run_times": {"this_property": ["HSE06 single point with band energies (10 atoms, 100 k-points, bands at 11 k-points): 54 s on 16 vCPUs (AMD EPYC).", "HSE06 single point (10 atoms, 100 k-points): 65 s on 16 vCPUs (Intel Xeon).", "HSE06+SOC single point with band energies (10 atoms, 100 k-points, bands at 2 k-points): 4.2 min on 32 vCPUs (Intel Xeon).", "Together these used 2.8 vCPU-hours."]}}